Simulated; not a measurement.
{"formula": "Nb4RuIr3", "space_group": "Pmmm", "property": "relaxed structure and formation energy", "method": {"name": "r²SCAN", "program": "dft", "known_error": "On alloys and other crystals with few anions or none in our tests, it missed measured formation enthalpies by 0.05 eV per atom and volumes by 1.5% on average. Its competing phases and elements may have used any of our builds. Put on one zero, their energies agreed within 0.13 meV per atom in nine of ten, but about one magnetic run in fifty ended in another state."}, "notes": ["A learned potential took the relaxation's first steps, and DFT finished it. No distortion of lower symmetry was looked for, except any that an order of spins or orbitals brings, so the crystal may be unstable against one.", "The values with spin–orbit coupling rest on a further run, with no atom moved. All the others leave it out.", "The hull is built from a list of measured and predicted phases of these elements, in the same method. Most of those were relaxed by a learned potential and then loosely by DFT, which in a few left the potential's cell as it was.", "In our tests the cohesive energies of 22 transition metals missed by 0.4 eV per atom on average, and a compound carries its elements' errors in proportion.", "The states at the Fermi level are averaged over about 0.1 eV.", "A label such as Nb1 counts that element's sites, in the structure's order.", "The formation energy is relative to bcc Nb, hcp Ru and fcc Ir.", "Our list of phases has no other structure of this formula, so none was compared."], "values": {"formation_energy_eV_per_atom": -0.476, "energy_above_hull_meV_per_atom": 60, "cohesive_energy_eV_per_atom": 7.15, "band_gap_eV": 0.0, "states_at_fermi_level_per_eV_per_atom": 0.83, "unenhanced_sommerfeld_coefficient_mJ_per_K2_per_mol_of_atoms": 1.95, "density_g_per_cm3": 13.75, "volume_Å3_per_atom": 15.84, "magnetic_order": "none", "formation_energy_with_spin_orbit_eV_per_atom": -0.476, "band_gap_with_spin_orbit_eV": 0.0, "states_at_fermi_level_with_spin_orbit_per_eV_per_atom": 0.85, "dimensions_of_bonding": 3, "is_polar": false, "nearest_neighbours_Å": {"Nb–Ir": 2.78, "Nb–Ru": 2.78}, "neighbours": {"Nb1": "4 Ru at 2.79 Å, 4 Ir at 2.80 Å and 4 Nb at 2.88 Å [cuboctahedron]", "Nb2": "8 Ir (4 at 2.78 and 4 at 2.79 Å) and 4 Nb at 2.89 Å [cuboctahedron]", "Nb3": "2 Ru at 2.78 Å, 6 Ir at 2.79 Å and 4 Nb (2 at 2.88 and 2 at 2.89 Å) [cuboctahedron]", "Ru": "8 Nb (4 at 2.78 and 4 at 2.79 Å) and 4 Ir at 2.90 Å [cuboctahedron]", "Ir1": "8 Nb at 2.79 Å and 4 Ir at 2.87 Å [cuboctahedron]", "Ir2": "8 Nb (2 at 2.78, 4 at 2.79 and 2 at 2.80 Å), 2 Ir at 2.87 Å and 2 Ru at 2.90 Å [cuboctahedron]"}, "shortest_distances_of_other_pairs_Å": {"Ru–Ru": 3.8}, "lowest_mixture_of_other_formulas": [{"formula": "Nb2RuIr3", "space_group": "Cmmm", "share_of_atoms": 0.553, "formation_energy_eV_per_atom": -0.595, "structure_is_from": "Alexandria"}, {"formula": "Nb3Ir", "space_group": "Pm-3n", "share_of_atoms": 0.395, "formation_energy_eV_per_atom": -0.487, "structure_is_from": "the Materials Project"}, {"formula": "Nb3Ru5", "space_group": "Pbam", "share_of_atoms": 0.053, "formation_energy_eV_per_atom": -0.292, "structure_is_from": "our own calculations"}], "energy_above_that_mixture_meV_per_atom": 60}, "structure": {"cell": {"a": 3.801, "b": 4.082, "c": 8.165}, "sites": [["Nb", "1a", 0, 0, 0], ["Nb", "1c", 0, 0, 0.5], ["Nb", "2r", 0, 0.5, 0.2493], ["Ru", "1f", 0.5, 0.5, 0], ["Ir", "1h", 0.5, 0.5, 0.5], ["Ir", "2s", 0.5, 0, 0.2524]], "relaxed_in": "r²SCAN", "before_relaxation": {"source": "a calculated one from the Alexandria database", "space_group": "Pmmm", "cell": {"a": 3.845, "b": 4.096, "c": 8.199}, "sites": [["Nb", "1a", 0, 0, 0], ["Nb", "1c", 0, 0, 0.5], ["Nb", "2r", 0, 0.5, 0.2497], ["Ru", "1f", 0.5, 0.5, 0], ["Ir", "1h", 0.5, 0.5, 0.5], ["Ir", "2s", 0.5, 0, 0.252]]}}, "notes_on_the_results": {"notes": ["No lower state came from starting with parallel or opposed spins."]}, "run_times": {"relaxation_and_ground_state": ["The learned potential PET-MAD, first guess at the structure, which DFT may not use (8 atoms): 15 s on 4 vCPUs (AMD EPYC).", "r²SCAN single point, 20 runs (8 atoms): from 8 s (252 k-points, light settings) to 25 s (252 k-points, spin-polarised, light settings) on 4 vCPUs (AMD EPYC), summing to 5.3 min.", "r²SCAN single point, 2 runs (16 atoms, 144 k-points, spin-polarised, light settings): 10 to 12 s each on 16 vCPUs (AMD EPYC).", "r²SCAN relaxation, 2 runs (8 atoms): 7 s (294 k-points, 5 steps) and 12 s (700 k-points, 4 steps) on 16 vCPUs (AMD EPYC).", "r²SCAN single point with band energies (8 atoms, 360 k-points, bands at 296 k-points): 11 s on 16 vCPUs (AMD EPYC).", "r²SCAN single point with density of states (8 atoms, 144 k-points, 1,152-point k-mesh for the density of states): 21 s on 4 vCPUs (AMD EPYC).", "r²SCAN+SOC single point with density of states (8 atoms, 144 k-points, 1,152-point k-mesh for the density of states): 19 s on 16 vCPUs (AMD EPYC).", "Together these used 42 vCPU-minutes."]}}